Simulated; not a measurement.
{"formula": "Mn(N2H5)2(SO4)2", "space_group": "P-1", "property": "effective masses", "method": {"name": "r²SCAN+U+rVV10 without spin–orbit coupling or phonons, as the bare bands' conductivity masses, averaged over each edge's carriers at 300 K", "program": "The DFT code and BoltzTraP2 26.3.1"}, "notes": ["A carrier's mass is the harmonic mean over directions.", "The distance to the next band is the least at one k-point, among the states within 0.1 eV of the edge.", "The moments are held in their order, which a real crystal may have lost at 300 K. Another order, even of nearly the same energy, can halve or double a heavy mass.", "Values are capped at 50 mₑ. A heavier mass is only rough, and the interpolation's noise can make it far too light.", "These masses can depend strongly on the U, and with the same U two codes differed by a quarter in one of our tests. Real carriers in such a crystal may hop as small polarons, which are left out.", "The remaining notes are on the crystal's structure and ground state.", "In our tests on oxides of divalent Mn or Ni, the gap in r²SCAN with a U was mostly too narrow, by up to 1.8 eV.", "r²SCAN+U+rVV10 can choose the wrong magnetic order, or give one to a crystal that really has none."], "caution": "Some of these results are doubtful; see the notes after them.", "structure": {"cell": {"a": 5.406, "b": 5.767, "c": 7.332, "alpha": 93.44, "beta": 104.29, "gamma": 99.07}, "sites": [["Mn", "1a", 0, 0, 0], ["N", "2i", 0.0697, 0.8211, 0.2674], ["N", "2i", 0.2666, 0.6756, 0.2872], ["H", "2i", 0.0951, 0.287, 0.7215], ["H", "2i", 0.1279, 0.9349, 0.3884], ["H", "2i", 0.2206, 0.5496, 0.1739], ["H", "2i", 0.2888, 0.5969, 0.4129], ["H", "2i", 0.4387, 0.7856, 0.2888], ["S", "2i", 0.3605, 0.7431, 0.7788], ["O", "2i", 0.1639, 0.7183, 0.8909], ["O", "2i", 0.3077, 0.5275, 0.6446], ["O", "2i", 0.3393, 0.9518, 0.6721], ["O", "2i", 0.3766, 0.2353, 0.0919]], "relaxed_in": "r²SCAN+U+rVV10 (U = 1.7 eV on Mn)", "starting_structure": "a measured one from the Crystallography Open Database"}, "values": {"electron_mass_mₑ": 0.8, "electron_masses_by_direction_mₑ": {"at 17° from [11−1]": 0.61, "at 21° from [111]": 0.64, "at 5° from [1−10]": 1.9}, "electron_density_of_states_mass_mₑ": 0.89, "effective_density_of_conduction_states_at_300_K_per_cm3": 2.1e+19, "distance_to_the_next_conduction_band_of_its_spin_eV": 0.24, "hole_mass_mₑ": 13, "hole_masses_by_direction_mₑ": {"at 13° from [101]": 6.9, "at 18° from the normal to the ac plane": 14, "at 22° from [10−1]": "over 50"}, "hole_density_of_states_mass_mₑ": 7.8, "effective_density_of_valence_states_at_300_K_per_cm3": 5.4e+20, "distance_to_the_next_valence_band_of_its_spin_eV": 0.35}, "ground_state": {"method": "r²SCAN+U+rVV10", "program": "dft", "energy_above_hull_meV_per_atom": 91, "magnetic_order": "antiferromagnetic"}, "notes_on_the_results": {"notes": ["Holes: 6.91 mₑ at 13° from [101], 14.4 at 18° from the normal to the ac plane and 58 at 22° from [10−1], with a harmonic mean of 13.0. Their density-of-states mass, with all bands and valleys, is 7.75 mₑ. At the edge's own wavevector, the next band of its spin lies 0.51 eV lower. Among the states within 0.1 eV of the edge, that vertical distance falls to about 0.35 eV.", "The magnetic cell is twice as large as the crystal's primitive cell. That folds the bands, so the next band can be the same one, brought from another wavevector."], "on_the_method": {"known_error": "We have no test on magnets or on bands as narrow as its holes', whose masses depend strongly on the functional and the U, and whose real carriers often hop as small polarons."}}, "run_times": {"this_property": ["r²SCAN+U+rVV10 single point with band energies, 5 runs (50 atoms, 96 k-points, spin-polarised): from 45 s (bands at 71 k-points) to 2.3 min (bands at 320 k-points) on 16 vCPUs (AMD EPYC), summing to 7.3 min.", "BoltzTraP2, band interpolation and Boltzmann transport (50 atoms, 10 bands, 583 irreducible k-points): 7 s on 4 vCPUs (AMD EPYC).", "Together these used 2.0 vCPU-hours."]}}